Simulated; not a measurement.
{"formula": "K2PtS2", "space_group": "Immm", "property": "phonon spectrum", "method": {"name": "harmonic phonons by finite displacements in r²SCAN", "program": "Our DFT code for the forces and phonopy 4.13 for the interpolation, with our own scripts for the force constants and sums", "known_error": "In our tests of r²SCAN on insulators without moments, the highest optical frequency at Γ, without any longitudinal shift, was typically 1.3% from the measured one (91 crystals) and the entropy at 298 K 1.2% (62), with nine in ten within about 6 and 4%, but one soft polar mode was 30% too low."}, "notes": ["The force constants are from frozen waves at 12 distinct wavevectors, on a superlattice that is at least 14 Å across.", "The LO–TO splitting is from Born charges and ε∞ found by perturbation theory in our DFT code with r²SCAN.", "The sums over the modes are given whether or not the crystal survives to each temperature, and leave out anharmonicity and thermal expansion.", "An instability between the calculated wavevectors could be missed, as could a weak one to a uniform strain.", "The Debye temperature is that of a Debye spectrum with the same mean frequency, and can lie far from the usual one, which rests on the sound waves.", "The dispersion's lines are in the reciprocal axes of the conventional cell, and run from Γ up to the wave that doubles the primitive cell. A point with * is interpolated, which is least sure for the lowest branches, and can make a real mode imaginary. At ζ = 0 the longitudinal modes have their shift for that direction.", "Wavevectors q are in the reciprocal axes of the conventional cell.", "The values leave out spin–orbit coupling.", "The remaining notes are on the crystal's structure and ground state.", "The gap in r²SCAN is typically 20 to 30% too narrow, by our tests."], "values": {"has_imaginary_modes": false, "highest_frequency_cm-1": 355, "optical_frequencies_at_gamma_cm-1": [90, 93, 96, 98, 124, 144, 150, 201, 301, 301, 302, 351], "frequencies_at_zone_boundary_cm-1": {"q = (0, 0, 1)": [41, 44, 74, 81, 84, 93, 118, 128, 133, 178, 197, 300, 301, 304, 351], "q = (0, 1/2, 1/2)": [44, 47, 67, 88, 88, 91, 103, 129, 147, 161, 199, 299, 302, 311, 349], "q = (1/2, 0, 1/2)": [78, 88, 96, 98, 113, 115, 137, 142, 161, 178, 179, 285, 308, 311, 340], "q = (1/2, 1/2, 0)": [82, 91, 93, 96, 101, 135, 138, 146, 147, 178, 182, 290, 299, 315, 337]}, "dispersion_cm-1": {"(ζ, 0, 0)": {"ζ = 0": [0, 0, 0, 90, 93, 96, 110, 124, 145, 150, 201, 301, 301, 335, 351], "ζ = 1/4*": [39, 61, 85, 103, 111, 116, 119, 131, 144, 161, 180, 282, 316, 316, 353], "ζ = 1/2": [80, 85, 92, 93, 114, 130, 135, 144, 154, 178, 180, 285, 308, 311, 340], "ζ = 3/4*": [64, 71, 85, 114, 119, 119, 121, 127, 150, 155, 171, 281, 309, 315, 352], "ζ = 1": [41, 44, 74, 81, 84, 93, 118, 128, 133, 178, 197, 300, 301, 304, 351]}, "(0, ζ, 0)": {"ζ = 0": [0, 0, 0, 90, 93, 98, 124, 125, 145, 150, 201, 301, 302, 317, 351], "ζ = 1/4*": [21, 27, 41, 89, 94, 95, 119, 124, 148, 151, 200, 300, 302, 316, 351], "ζ = 1/2": [43, 45, 60, 87, 89, 94, 116, 118, 146, 161, 197, 299, 302, 312, 350], "ζ = 3/4*": [45, 53, 64, 85, 89, 90, 110, 128, 139, 172, 197, 299, 304, 305, 351], "ζ = 1": [41, 44, 74, 81, 84, 93, 118, 128, 133, 178, 197, 300, 301, 304, 351]}, "(0, 0, ζ)": {"ζ = 0": [0, 0, 0, 90, 93, 96, 98, 144, 145, 150, 229, 301, 301, 302, 351], "ζ = 1/4*": [14, 15, 32, 90, 90, 98, 100, 138, 148, 150, 227, 301, 301, 303, 351], "ζ = 1/2": [27, 29, 57, 86, 88, 96, 107, 132, 143, 157, 219, 300, 301, 303, 351], "ζ = 3/4*": [37, 40, 71, 82, 85, 94, 114, 128, 136, 168, 207, 300, 301, 303, 351], "ζ = 1": [41, 44, 74, 81, 84, 93, 118, 128, 133, 178, 197, 300, 301, 304, 351]}}, "density_of_states": {"bin_width_cm-1": 20, "percent_of_modes": [0, 1, 5, 7, 15, 11, 13, 10, 7, 3, 1, 0, 0, 0, 7, 12, 2, 6]}, "mean_frequency_cm-1": 169, "mean_frequency_by_element_cm-1": {"K": 117, "Pt": 116, "S": 246}, "debye_temperature_of_the_mean_frequency_K": 323, "widest_gap_cm-1": 52, "branch_groups": [{"branches": 11, "range_cm-1": [0, 229], "kinetic_energy_percent": {"K": 54, "Pt": 24, "S": 21}}, {"branches": 4, "range_cm-1": [281, 355], "kinetic_energy_percent": {"S": 91}}], "zero_point_energy_meV_per_atom": 31.4, "vibrational_free_energy_meV_per_atom": {"50 K": 31, "100 K": 26, "200 K": 6, "298 K": -26, "600 K": -164, "1000 K": -407}, "vibrational_entropy_J_per_K_mol_atoms": {"50 K": 4.4, "100 K": 12.8, "200 K": 26.0, "298 K": 35.0, "600 K": 51.8, "1000 K": 64.4}, "isochoric_heat_capacity_J_per_K_mol_atoms": {"50 K": 8.4, "100 K": 15.9, "200 K": 21.6, "298 K": 23.3, "600 K": 24.5, "1000 K": 24.8}, "isochoric_specific_heat_at_298_K_J_per_g_K": 0.345, "mean_on_site_force_constant_N_per_m": {"K": 34, "Pt": 221, "S": 131}, "rms_displacement_along_one_axis_at_298_K_Å": {"K": 0.135, "Pt": 0.091, "S": 0.107}, "rms_displacement_along_one_axis_at_0_K_Å": {"K": 0.063, "Pt": 0.033, "S": 0.053}, "rms_displacement_by_axis_at_298_K_Å": {"K": {"a": 0.13, "b": 0.148, "c": 0.126}, "Pt": {"a": 0.073, "b": 0.098, "c": 0.099}, "S": {"a": 0.09, "b": 0.096, "c": 0.131}}}, "structure": {"cell": {"a": 3.617, "b": 7.106, "c": 9.402}, "sites": [["K", "4i", 0, 0, 0.3069], ["Pt", "2b", 0, 0.5, 0.5], ["S", "4g", 0, 0.2163, 0]], "relaxed_in": "r²SCAN", "starting_structure": "a measured one from the Crystallography Open Database"}, "ground_state": {"method": "r²SCAN", "program": "our DFT code", "energy_above_hull_meV_per_atom": 0, "magnetic_order": "none"}, "notes_on_the_results": {"notes": ["The optical frequencies at Γ are without the shift of the longitudinal modes, which takes none above the highest.", "The zone's boundary is listed only where a wave doubles the cell. The softest mode there has 69% of its kinetic energy on Pt and 22% on S, and moves the atoms mostly along a.", "The remaining notes are on the crystal's structure and ground state.", "An estimate puts this formula's other structure higher. It rests on a stored DFT result in VASP's r²SCAN+D3, shifted by a fit to the scale of our DFT code's r²SCAN. Only the shift depends on a structure that a learned potential relaxed."]}, "run_times": {"this_property": ["Our DFT code, r²SCAN single point, 26 runs: from 21 s (5 atoms, 256 k-points) to 39 s (10 atoms, 128 k-points) on 4 vCPUs (AMD EPYC), summing to 14 min.", "Our DFT code, r²SCAN single point, 29 runs (20 atoms, 64 k-points): 13 to 21 s each on 16 vCPUs (AMD EPYC), summing to 8.2 min.", "Our DFT code, r²SCAN DFPT permittivity and Born charges with their ground state (5 atoms, 135 k-points, further k-points of its own for the field's response): 33 s on 4 vCPUs (AMD EPYC).", "phonopy, phonon spectrum and thermal properties from given force constants (5 atoms): 2 s on 4 vCPUs (AMD EPYC).", "phonopy, phonon density of states from given force constants (5 atoms): 2 s on 4 vCPUs (AMD EPYC).", "phonopy, phonon dispersion from given force constants (5 atoms): 2 s on 4 vCPUs (AMD EPYC).", "Together these used 3.2 vCPU-hours."]}}